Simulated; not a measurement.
{"formula": "SrCa4P8", "space_group": "C2/m", "property": "point defect", "of": {"defect": "interstitial H"}, "method": {"name": "DD-RSH-CAM supercell at one k-point, with the atoms held where r²SCAN left them after a search in PBEsol, and corrected for its size", "program": "VASP 6.6.1, with our DFT code for the band gap and the permittivities, and pydefect 0.10.1 for the correction", "known_error": "Hydrogen's levels were 0.13 eV from measured ones on average in eight semiconductors."}, "notes": ["Charges from +1 to −1 were calculated, in a supercell of 52 atoms whose images lie 11.0 Å apart. There, at one mean-value k-point, away from Γ, VASP relaxed twelve defect structures with PBEsol, and then, with r²SCAN, the best at each charge that the defect held. A relaxation stops, often at its first step in the second functional, once it is predicted to gain under 4 meV more in the first or 8 meV in the second, and that gain is counted. One that runs out of steps may have up to 50 meV left. The size correction (after Kumagai and Oba) uses a static permittivity of 14.0 to 15.9 by axis.", "Only its likeliest places were calculated, so a lower one may have been missed. Only the nearest neighbours are listed, so longer bonds may be left out.", "The remaining notes are on the crystal's structure and ground state.", "The gap in r²SCAN is typically 20 to 30% too narrow, by our tests."], "caution": "Some of these results are doubtful; see the notes after them.", "structure": {"cell": {"a": 6.993, "b": 11.929, "c": 7.545, "beta": 107.18}, "sites": [["Sr", "2a", 0, 0, 0], ["Ca", "4g", 0, 0.3262, 0], ["Ca", "4h", 0, 0.1645, 0.5], ["P", "4i", 0.2805, 0, 0.7425], ["P", "4i", 0.4486, 0, 0.3386], ["P", "8j", 0.2221, 0.3453, 0.7332]], "relaxed_in": "r²SCAN", "starting_structure": "a calculated one, made by putting other elements into a structure from the Materials Project or the Crystallography Open Database and relaxing it with the learned potential PET-OMat"}, "values": {"host_band_gap_eV": 1.98, "stable_charges": null, "transition_levels": [{"charges": "+1/-1", "above_valence_band_eV": null, "below_conduction_band_eV": null}]}, "ground_state": {"method": "r²SCAN", "program": "our DFT code", "energy_above_hull_meV_per_atom": 7, "magnetic_order": "none"}, "notes_on_the_results": {"notes": ["VASP then ran DD-RSH-CAM on two of the defect's structures and on the perfect cell, with the atoms held. Those are the states that were stable in r²SCAN or might become so, and the hybrid hasn't tested any other charge. The valence-band top is the perfect cell's highest level, moved by r²SCAN's step from its k-point to the true top, and the gap of 2.0 eV is DD-RSH-CAM's by our DFT code. DD-RSH-CAM's share of exact exchange falls from 100% at short range to 12% at long range, which is the inverse of the crystal's electronic permittivity, and is half way between at 0.4 Å.", "As the Fermi level rises through the gap, the defect's charge seems to go from +1 to −1. (+1/−1) isn't settled: at a charge of 0, the search for a trapped electron found only one that has at most a quarter of its orbital on any one atom, and whose depth this method can't give. Whatever that state's energy, the charges +1 and −1 cross 1.46 eV above the valence-band top and 0.52 eV below the conduction-band bottom, so the donor level is at least that deep. The charge of −1 may not be stable at all, since the state at a charge of 0 may lie lower.", "Counting from the valence-band top, the study from r²SCAN's energies, in HSE06's gap of 1.9 eV, has (+1/−1) unsettled at 1.36 eV.", "At a charge of +1, it has 1 P at 1.42 Å. At a charge of −1, it has 3 Ca at 2.20 to 2.53 Å and 1 Sr at 2.35 Å."]}, "run_times": {"this_property": ["Our DFT code, r²SCAN DFPT permittivity and Born charges with their ground state (13 atoms, 84 k-points, further k-points of its own for the field's response): 49 s on 16 vCPUs (AMD EPYC).", "Our DFT code, RPA@r²SCAN dielectric matrix at one q-point with its ground state (13 atoms, 3 k-points, 1,254 empty bands, 150 eV screening cutoff): 48 s on 16 vCPUs (Intel Xeon).", "Our DFT code, DD-RSH-CAM single point (13 atoms, 63 k-points): 3.9 min on 16 vCPUs (Intel Xeon).", "Our DFT code, DD-RSH-CAM's screened stand-in single point with band energies (13 atoms, 63 k-points, bands at 6 k-points): 3.3 min on 16 vCPUs (AMD EPYC).", "Our DFT code, r²SCAN single point (13 atoms, 32 k-points): 6 s on 4 vCPUs (AMD EPYC).", "Our DFT code, HSE06 single point with band energies (13 atoms, 63 k-points, bands at 6 k-points): 4.2 min on 16 vCPUs (AMD EPYC).", "Our DFT code, r²SCAN single point with band energies (13 atoms, 63 k-points, bands at 4 k-points): 9 s on 4 vCPUs (AMD EPYC).", "Our DFT code, r²SCAN DFPT Γ-point phonons, permittivity and Born charges with their ground state (13 atoms, 84 k-points, further k-points of its own for the field's response): 66 s on 16 vCPUs (AMD EPYC).", "pydefect, finite-size charge corrections, 20 runs: 2 to 4 s each on 4 vCPUs, summing to 49 s.", "Its runs, timed or not, include those on the perfect crystal, and the semilocal search for the defect's structures."]}}